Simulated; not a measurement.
{"material": "TaV₂ on 4H-SiC(000-1)", "family": "contacts to silicon carbide", "design": {"semiconductor": "4H-SiC", "face": "(000-1)", "contact": "TaV2"}, "name": "TaV₂ on 4H-SiC(000-1)", "semiconductor": "4H-SiC", "semiconductor_face": "(000-1)", "contact": "TaV2", "contact_structure": "relaxed from COD 1527465", "contact_space_group": "Fd-3m", "spin": "none, so any magnetic order is left out", "terminating_element": null, "segregated_element": null, "method": "Periodic cells of alternating semiconductor and contact, each with two interfaces and its own orientation of the contact, which takes the strain. The learned potential PET-MAD chose each cell's endings and arrangement. Our DFT code then relaxed all but the semiconductor's middle in r²SCAN (PAW, 480 eV). A barrier joins r²SCAN's Fermi level to the bulk's HSE06 band edges through the electrostatic potential in that middle, with spin–orbit coupling in the valence edge. It is the named face's, and the interface energy is the mean of that face's and the opposite one's. The interface energy is against the bulk semiconductor and the strained contact, whose strain energy is the learned potential's, at the chemical potentials given, which are in the middle of any range that is left free, and against the pure element for any added atoms. That with no reservoir has each cell at the potentials that favour it least, of those that the two crystals allow. A relaxation has settled once its forces are under 0.12 eV/Å and the next step promises under 0.03 eV, or once they are under 0.35 eV/Å and two steps have gained under 0.03 eV.", "check_against_measurements": {"summary": "This method failed its comparison with measurements on such contacts. Against 8 published barriers of cleanly laid or reacted contacts on bare 6H-SiC, it was 0.39 eV off (root mean square), and 0.18 eV too high on average. Seven more, on oxygen-covered 3C-SiC, were 0.71 eV too low. Over all 15, the difference between two contacts was 0.51 eV off, which is worse than the 0.41 eV of predicting none, and had the right sign in only 12 of 23 pairs that differ by 0.2 eV or more. Most compounds, and interface energies, are unchecked. The calculated gaps are 0.11 to 0.14 eV under the measured ones in Hara's thesis (Kyoto University). So these values are this method's, and aren't known to be a real contact's.", "properties": {}}, "notes": ["with one cell, the barrier is that of the arrangement found, and another search could give a different one", "on this polar face the barrier is rough, as the potential's slope in the semiconductor's middle is followed in a straight line to the face", "every interface is clean and at 0 K; the search lets the outer 3 to 4 Å of each crystal mix, which for a reactive metal can take up most or all of the contact, as that may be only 11 Å thick", "the search is short and can miss the lowest arrangement, and the barriers have no image lowering or band bending", "the k-mesh is shifted to leave out the zone's centre, so states at a band's very edge aren't sampled; a negative barrier means that the Fermi level lies in the band, and its size is rough", "VASP supplied the band edges' small steps from the k-mesh to the true extrema, and the spin–orbit shift", "the search could add or remove outer atoms, so the element that meets the contact needn't be the one that usually ends this face"], "electron_barrier_eV": 0.76, "hole_barrier_eV": 2.37, "hse06_band_gap_eV": 3.14, "interface_energy_J_per_m2": 0.59, "interface_energy_with_no_reservoir_J_per_m2": 0.8, "values_are": "means over the cells", "cells_without_a_result": 0, "barrier_standard_error_eV": 0.27, "barrier_standard_error_is": "from the 0.27 eV by which such a contact's cells usually scatter", "chemical_potentials_against_the_elements_eV": {"Si": -0.36, "C": -0.36, "Ta": -0.18, "V": -0.09}, "cells": [{"contact_face": "(111)", "contact_strains_percent": [6.1, 6.1], "area_angstrom2": 24.6, "formula": "C28Si27Ta8V13", "electron_barrier_eV": 0.76, "hole_barrier_eV": 2.37, "interface_energy_J_per_m2": 0.59, "rough_electron_barrier_at_the_opposite_face_eV": 1.03, "k_mesh": [6, 6, 1], "largest_force_eV_per_angstrom": 0.099, "relaxation_settled": true, "thickest_mixed_layer_angstrom": 1.5, "contact_atoms": 21, "contact_atoms_over_3.6_angstrom_from_the_semiconductors": 10, "structure_from_the_learned_potential": {"lattice_angstrom": [[4.614, 2.664, 0.0], [-4.614, 2.664, 0.0], [-0.024, -1.241, 36.093]], "species": ["V", "V", "V", "C", "Ta", "Ta", "V", "Si", "Si", "Si", "C", "C", "C", "Si", "Si", "Si", "C", "C", "C", "Si", "Si", "Si", "C", "C", "C", "Si", "Si", "Si", "C", "C", "C", "Si", "Si", "Si", "C", "C", "C", "Si", "Si", "Si", "C", "C", "C", "Si", "Si", "Si", "C", "C", "C", "Si", "Si", "Si", "C", "C", "C", "Si", "Si", "Si", "C", "C", "C", "Ta", "V", "Ta", "V", "V", "V", "Ta", "V", "Ta", "V", "V", "V", "Ta", "V", "Ta"], "cartesian_positions_angstrom": [[1.568, 2.825, -14.603], [-0.829, 1.905, -14.436], [-0.6, 4.506, -14.307], [-3.055, 1.84, -13.694], [1.518, 0.917, -12.596], [3.01, 3.526, -12.259], [0.08, 3.534, -12.255], [-1.548, 2.69, -10.375], [-4.58, 2.657, -10.37], [1.516, 2.642, -10.348], [3.08, 3.551, -9.777], [-0.004, 3.551, -9.758], [-3.075, 3.55, -9.738], [-1.536, 0.891, -7.882], [-0.001, 3.554, -7.865], [-3.075, 3.554, -7.849], [1.54, 4.438, -7.261], [-1.537, 4.445, -7.259], [-0.003, 1.778, -7.259], [-0.002, 1.778, -5.35], [1.539, 4.44, -5.35], [-1.537, 4.443, -5.35], [1.538, 0.889, -4.73], [-1.538, 0.89, -4.726], [0.0, 3.553, -4.728], [1.538, 0.888, -2.832], [-1.538, 0.888, -2.832], [0.0, 3.552, -2.832], [-1.538, 2.664, -2.209], [0.0, 0.0, -2.209], [1.538, 2.664, -2.209], [-1.538, 2.664, -0.315], [0.0, 0.0, -0.315], [1.538, 2.664, -0.315], [1.538, 0.888, 0.315], [-1.538, 0.888, 0.315], [0.0, 3.552, 0.315], [1.538, 0.888, 2.203], [-1.538, 0.888, 2.203], [0.0, 3.552, 2.203], [0.0, 1.776, 2.826], [1.538, 4.44, 2.826], [-1.538, 4.44, 2.826], [0.0, 1.775, 4.716], [1.538, 4.439, 4.716], [-1.538, 4.439, 4.716], [1.538, 0.887, 5.356], [-1.538, 0.887, 5.356], [-0.0, 3.551, 5.356], [-3.077, 3.548, 7.229], [-1.539, 0.886, 7.229], [0.0, 3.549, 7.229], [-1.538, 2.66, 7.865], [-0.0, -0.002, 7.865], [1.536, 2.661, 7.865], [-1.522, 2.694, 9.742], [4.58, 2.659, 9.74], [1.561, 2.634, 9.741], [-3.07, 3.554, 10.394], [-0.005, 3.552, 10.395], [-1.535, 0.88, 10.395], [-3.074, 1.775, 11.868], [0.002, 1.776, 11.885], [-1.534, 4.439, 12.407], [-1.517, 1.783, 14.005], [0.757, 0.452, 14.011], [0.769, 3.088, 14.008], [3.078, 1.776, 15.384], [-3.067, 1.77, 15.895], [0.003, 1.774, 16.35], [0.012, 4.436, 17.832], [2.304, 3.107, 17.836], [-2.304, 3.099, 17.842], [-0.012, 1.767, 19.27], [-1.451, 4.409, 19.742], [-3.06, 1.755, 20.328]]}, "structure_relaxed_in_r2scan": {"lattice_angstrom": [[4.614, 2.664, 0.0], [-4.614, 2.664, 0.0], [0.013, -1.282, 36.204]], "species": ["V", "V", "V", "C", "Ta", "Ta", "V", "Si", "Si", "Si", "C", "C", "C", "Si", "Si", "Si", "C", "C", "C", "Si", "Si", "Si", "C", "C", "C", "Si", "Si", "Si", "C", "C", "C", "Si", "Si", "Si", "C", "C", "C", "Si", "Si", "Si", "C", "C", "C", "Si", "Si", "Si", "C", "C", "C", "Si", "Si", "Si", "C", "C", "C", "Si", "Si", "Si", "C", "C", "C", "Ta", "V", "Ta", "V", "V", "V", "Ta", "V", "Ta", "V", "V", "V", "Ta", "V", "Ta"], "cartesian_positions_angstrom": [[1.558, 2.845, -14.658], [-0.841, 1.941, -14.458], [-0.618, 4.562, -14.367], [-3.054, 1.839, -13.768], [1.499, 0.937, -12.738], [3.017, 3.516, -12.279], [0.068, 3.5, -12.313], [-1.565, 2.709, -10.41], [-4.556, 2.664, -10.406], [1.508, 2.623, -10.376], [3.078, 3.548, -9.791], [-0.005, 3.551, -9.758], [-3.074, 3.55, -9.691], [-1.535, 0.885, -7.898], [-0.002, 3.55, -7.876], [-3.074, 3.548, -7.836], [1.541, 4.429, -7.248], [-1.532, 4.444, -7.244], [-0.006, 1.775, -7.246], [-0.004, 1.777, -5.354], [1.54, 4.434, -5.354], [-1.534, 4.443, -5.353], [1.538, 0.887, -4.722], [-1.537, 0.888, -4.715], [0.001, 3.552, -4.718], [1.538, 0.888, -2.832], [-1.538, 0.888, -2.832], [0.0, 3.552, -2.832], [-1.538, 2.664, -2.209], [0.0, 0.0, -2.209], [1.538, 2.664, -2.209], [-1.538, 2.664, -0.315], [0.0, 0.0, -0.315], [1.538, 2.664, -0.315], [1.538, 0.888, 0.315], [-1.538, 0.888, 0.315], [0.0, 3.552, 0.315], [1.538, 0.888, 2.203], [-1.538, 0.888, 2.203], [0.0, 3.552, 2.203], [0.0, 1.776, 2.826], [1.538, 4.44, 2.826], [-1.538, 4.44, 2.826], [-0.001, 1.776, 4.719], [1.537, 4.44, 4.719], [-1.539, 4.44, 4.72], [1.536, 0.888, 5.35], [-1.539, 0.889, 5.351], [-0.001, 3.552, 5.35], [-3.078, 3.552, 7.238], [-1.54, 0.889, 7.24], [-0.002, 3.553, 7.238], [-1.54, 2.666, 7.857], [-0.002, 0.0, 7.859], [1.536, 2.664, 7.859], [-1.527, 2.693, 9.751], [4.577, 2.657, 9.753], [1.556, 2.634, 9.753], [-3.079, 3.553, 10.391], [-0.006, 3.548, 10.391], [-1.538, 0.89, 10.382], [-3.08, 1.768, 11.872], [0.003, 1.765, 11.899], [-1.534, 4.426, 12.498], [-1.514, 1.782, 14.009], [0.744, 0.447, 14.017], [0.773, 3.071, 14.014], [3.078, 1.768, 15.422], [-3.068, 1.769, 15.96], [0.0, 1.775, 16.42], [0.019, 4.447, 17.86], [2.318, 3.11, 17.868], [-2.302, 3.11, 17.884], [-0.001, 1.779, 19.303], [-1.438, 4.44, 19.769], [-3.041, 1.741, 20.35]]}}], "notes_on_the_results": {"notes": ["the search could add or remove atoms at the chemical potentials given, as if from a reservoir, and the interface energy includes what that gained; had the two crystals been their only source, with pure elements left over, the same cells would give 0.80 J/m², or less if those elements reacted in turn"]}, "run_times": ["structure search with the learned potential PET-MAD, 2 runs (76 to 173 atoms): 533 to 1,196 s each on 16 vCPUs (AMD EPYC).", "r²SCAN relaxation in our DFT code (76 atoms): 143 s on 16 vCPUs (AMD EPYC).", "r²SCAN single point in our DFT code (76 atoms): 284 s on 16 vCPUs (AMD EPYC)."]}